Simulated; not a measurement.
{"formula": "Ca2Pd4AlSn3", "space_group": "P-4m2", "property": "electric field gradients and quadrupole couplings", "method": {"name": "r²SCAN", "program": "our DFT code", "known_error": "In our tests on 74 crystals, 83 quadrupole couplings of various elements lay typically 10% from the measured ones, and within 25% four times in five, though small ones can be far off."}, "notes": ["The gradients are for atoms at rest. Vzz is the tensor's principal value of largest size. A coupling is the size of eQVzz/h, for the isotope's tabulated quadrupole moment Q (Stone, IAEA, INDC(NDS)-0833, 2021). A site's number counts its element's sites in the structure's order.", "Spin–orbit coupling is left out, which can move the gradients at and beside Sn. In our tests it moved some heavy elements' by next to nothing, and Bi's in Bi₂Se₃ by over half."], "caution": "Some of these results are doubtful; see the notes after them.", "structure": {"cell": {"a": 4.406, "c": 11.025}, "sites": [["Ca", "2g", 0, 0.5, 0.252], ["Pd", "1a", 0, 0, 0], ["Pd", "1b", 0.5, 0.5, 0], ["Pd", "2g", 0, 0.5, 0.6292], ["Al", "1c", 0.5, 0.5, 0.5], ["Sn", "1d", 0, 0, 0.5], ["Sn", "2g", 0, 0.5, 0.867]], "relaxed_in": "r²SCAN", "starting_structure": "a calculated one from the Alexandria database"}, "values": {"sites": {"Ca": {"Vzz_1e21_V_per_m2": 0.78, "asymmetry": 0.49, "isotope": "43Ca", "quadrupole_coupling_size_MHz": 0.767, "highest_NQR_line_MHz": 0.16}, "Pd1": {"Vzz_1e21_V_per_m2": 1.99, "asymmetry": 0.0, "isotope": "105Pd", "quadrupole_coupling_size_MHz": 31.8, "highest_NQR_line_MHz": 9.53}, "Pd2": {"Vzz_1e21_V_per_m2": 2.27, "asymmetry": 0.0, "isotope": "105Pd", "quadrupole_coupling_size_MHz": 36.2, "highest_NQR_line_MHz": 10.9}, "Pd3": {"Vzz_1e21_V_per_m2": 3.33, "asymmetry": 0.34, "isotope": "105Pd", "quadrupole_coupling_size_MHz": 53.2, "highest_NQR_line_MHz": 15.6}, "Al": {"Vzz_1e21_V_per_m2": -0.87, "asymmetry": 0.0, "Vzz_axis": "along c", "isotope": "27Al", "quadrupole_coupling_size_MHz": 3.08, "highest_NQR_line_MHz": 0.925}, "Sn1": {"Vzz_1e21_V_per_m2": -6.46, "asymmetry": 0.0}, "Sn2": {"Vzz_1e21_V_per_m2": -2.36, "asymmetry": 0.32}}}, "ground_state": {"method": "r²SCAN", "program": "our DFT code", "energy_above_hull_meV_per_atom": 72, "magnetic_order": "none"}, "notes_on_the_results": {"notes": ["At Al, a coarser mesh of k-points changes the gradient by 5%.", "By Löwdin's projections, Al's p orbital along the axis of Vzz holds 0.85 electrons, and the two across it 0.69 each on average. These counts move charge from anions to cations, so they compare only between sites with like neighbours, and to about 0.03 electron. In our tests an imbalance of under 0.2 electron followed the gradient poorly.", "The gradient at Pd1, Pd2 and Pd3 is what is left of large parts that cancel. In our repeats of gradients over 0.3 × 10²¹ V/m² that passed our other checks, our DFT code's and VASP's sizes differed by over a quarter at 3 of 36 sites of Pd and 12 of 55 of Pt.", "At Ca, Pd1, Pd2, Pd3, Sn1 and Sn2, a coarser mesh of k-points may change the gradient by up to a quarter, or by 0.04 × 10²¹ V/m² where it is small."]}, "run_times": {"this_property": ["Our DFT code, r²SCAN single point with electric field gradients (10 atoms, 1,960 k-points): 38 s on 16 vCPUs (Intel Xeon).", "Our DFT code, r²SCAN single point with electric field gradients (10 atoms, 800 k-points): 79 s on 4 vCPUs (Intel Xeon).", "Our DFT code, r²SCAN single point (10 atoms, 384 k-points): 56 s on 4 vCPUs (Intel Xeon).", "Together these used 19 vCPU-minutes."]}}